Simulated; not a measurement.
{"formula": "HgIn4As4Se", "space_group": "R3m", "property": "point defect", "of": {"defect": "Se vacancy"}, "method": {"name": "r²SCAN+rVV10 supercell at one k-point, searched from several starting structures in PBEsol, corrected for its size, and set against HSE06's band edges", "program": "VASP 6.6.1, with our DFT code for the band edges and the permittivity, and pydefect 0.10.1 for the correction", "known_error": "Seven anion vacancies' levels were 0.6 eV from measured ones on average; formation energies were 0.5 eV off for Schottky and Frenkel pairs, nearly all in halides, and a like calculation of neutral oxygen vacancies was 0.8 eV off; those tests had no host whose gap r²SCAN closes."}, "notes": ["Charges from +2 to 0 were calculated, in a supercell of 70 atoms whose images lie 11.4 Å apart. There, at one mean-value k-point, away from Γ, VASP relaxed eight defect structures with PBEsol, and then, with r²SCAN+rVV10, the best at each charge that the defect held. A relaxation stops, often at its first step in the second functional, once it is predicted to gain under 4 meV more in the first or 8 meV in the second, and that gain is counted. One that runs out of steps may have up to 50 meV left. The size correction (after Kumagai and Oba) uses a static permittivity of 14.5 to 15.3 by axis, from our DFT code's perturbation theory with r²SCAN. That functional gives this crystal next to no gap, so the permittivity is a rough one, from a coarse k-mesh that avoids the points of high symmetry."], "caution": "Some of these results are doubtful; see the notes after them.", "values": {"host_band_gap_eV": 0.3, "stable_charges": [2, 0], "further_charges_may_be_stable": true, "transition_levels": [{"charges": "+2/0", "above_valence_band_eV": 0.14, "below_conduction_band_eV": 0.16}], "formation_energy_with_fermi_level_at_valence_band_top_eV": {"+2": 0.9, "0": 1.18}, "formation_energy_with_fermi_level_in_mid_gap_eV": 1.18, "growth_for_these_energies": {"favours_the_defect": "most", "chemical_potentials_from_elements_at_0_K_eV": {"Se": -0.65}, "in_equilibrium_with": ["the phases into which the crystal would decompose, in its place", "elemental As", "elemental Hg", "solid InAs from the Materials Project", "solid HgIn₃AsSe₄ (structure by analogy)"]}}, "structure": {"cell": {"a": 4.304, "c": 52.931}, "sites": [["Hg", "3a", 0, 0, 0], ["In", "3a", 0, 0, 0.1972], ["In", "3a", 0, 0, 0.3978], ["In", "3a", 0, 0, 0.5965], ["In", "3a", 0, 0, 0.7975], ["As", "3a", 0, 0, 0.0483], ["As", "3a", 0, 0, 0.2471], ["As", "3a", 0, 0, 0.4477], ["As", "3a", 0, 0, 0.8474], ["Se", "3a", 0, 0, 0.6458]], "relaxed_in": "r²SCAN+rVV10", "starting_structure": "a calculated one, made by putting other elements into a structure from the Materials Project or the Crystallography Open Database and relaxing it with the learned potential PET-OMat"}, "ground_state": {"method": "r²SCAN+rVV10", "program": "our DFT code", "energy_above_hull_meV_per_atom": 10, "magnetic_order": "none"}, "notes_on_the_results": {"notes": ["Aligned by the mean electrostatic potential, HSE06's valence-band top lies 0.15 eV below r²SCAN+rVV10's, and its conduction-band bottom 0.14 eV above r²SCAN+rVV10's, whose gap is 0.01 eV with the supercell's settings. Since its bands meet or nearly do, r²SCAN+rVV10's edges needn't be the same states as HSE06's, so whatever rests on them is rough. Spin–orbit coupling is left out, and may narrow that gap by up to a few tenths of an eV. Unless it is said below, a deep level stays put while those edges move, so its depth changes by that edge's shift.", "The level (+2/0) is where those two charges cross, but the charge +1 may be stable between them, since not every starting structure settled in the search for a distortion that traps its electron. The charge of 0 may not be stable at all, since the state at a charge of +1 may lie lower.", "At a charge of +2, its nearest In (at first 2.60 Å away) moves about 0.5 Å outwards, and its 3 nearest Hg (at first 2.72 Å away) move about 0.5 Å outwards. At a charge of 0, one Hg atom nearby moves 1.2 Å towards the site, and then has 1 As at 2.85 Å, 1 In at 2.86 Å and 2 Se at 3.02 Å.", "These energies put the crystal 10 meV per atom above its competing phases of other formulas, which is within the functional's error, so it is taken as level with them, which narrows the chemical potentials' range or fixes them.", "No run was made at a negative charge, since the search stops where PBEsol shows no level of the defect's own for more electrons, so such a state isn't ruled out. Not every starting structure settled in the search for a distortion that traps an electron at a charge of +2, so a lower state at a charge of +1 may have been missed.", "These further numbers aren't settled. By r²SCAN+rVV10's own states, at +2, +1 and 0, (+2/+1) lies 0.21 eV inside the conduction band.", "The level (+2/0) lies inside r²SCAN's own valence band, and would leave the gap if it moved with that edge to HSE06's. Only the nearest neighbours are listed, so longer bonds may be left out.", "The remaining notes are on the crystal's structure and ground state.", "The ground state's bands, in r²SCAN+rVV10, touch or overlap only slightly, and that functional can close a real gap."]}, "run_times": {"this_property": ["Our DFT code, r²SCAN single point, 2 runs (10 atoms): 14 s (49 k-points) and 35 s (361 k-points) on 4 vCPUs (AMD EPYC).", "Our DFT code, r²SCAN single point with band energies, 2 runs (10 atoms, 196 k-points): 16 s (bands at 88 k-points) and 42 s (bands at 280 k-points) on 16 vCPUs (AMD EPYC).", "Our DFT code, r²SCAN single point with band energies (10 atoms, 196 k-points, bands at 3 k-points): 23 s on 4 vCPUs (AMD EPYC).", "Our DFT code, HSE06 single point (10 atoms, 64 k-points): 71 s on 16 vCPUs (AMD EPYC).", "Our DFT code, HSE06 single point with band energies, 2 runs (10 atoms, 64 k-points, bands at 3 k-points): 86 s to 1.9 min each on 16 vCPUs (AMD EPYC).", "Our DFT code, r²SCAN single point with band energies (10 atoms, 100 k-points, bands at 4 k-points): 10 s on 4 vCPUs (AMD EPYC).", "Our DFT code, r²SCAN DFPT permittivity and Born charges with their ground state (10 atoms, 25 k-points): 10 min on 4 vCPUs (Intel Xeon Platinum 8488C).", "Our DFT code, r²SCAN DFPT Γ-point phonons with their ground state (10 atoms, 25 k-points): 34 min on 4 vCPUs (AMD EPYC).", "pydefect, finite-size charge corrections, 13 runs: 2 to 4 s each on 4 vCPUs (AMD EPYC), summing to 32 s.", "Its runs, timed or not, include those on the perfect crystal, and any on an element, but not those behind its hull of competing phases."]}}